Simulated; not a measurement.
{"formula": "PtCuAu2", "space_group": "P4mm", "property": "orbital make-up of the electronic states", "method": {"name": "r²SCAN, with Löwdin's projections of the states", "program": "our DFT code", "known_error": "In our tests on 61 crystals, our DFT code and VASP agreed within 0.05 eV on a centre and 1 point on a share nine times in ten, but another choice of orbitals often changes a share by 10 to 60% of itself, and typically moves a centre by 0.1 eV, or by 0.3 for an early metal's d and 0.7 for a metal's p."}, "notes": ["Our DFT code projects the states on free atoms' orbitals, made orthogonal by Löwdin's method, and our own script averages over energy, so counts and shares are approximate.", "A shell's centre is the mean energy of the middle 80% of its filled states, over all its element's atoms, and its marks are the means around their 10% and 90% points. Its count includes its share of the bonds, so a formally empty shell has one too.", "Energies are from the Fermi level, and states are counted down to −12 eV. A shell may have gaps between its marks, so its centre is a mean and needn't be a level. Weight in a distant band can pull a mark far out, and the centre too.", "Densities of states are of both spins, and are converged to about 5%, except beside narrow peaks and in dips. Those at the Fermi level are averaged over about 0.1 eV, so beside a steep edge they take in its tail.", "These states are calculated without spin–orbit coupling, which would split Au 5d and Pt 5d."], "caution": "Some of these results are doubtful; see the notes after them.", "values": {"filled_shells": {"Pt 5d": {"electrons_per_atom": 9.2, "centre_eV": -2.77, "lower_mark_eV": -5.4, "upper_mark_eV": -0.7}, "Cu 3d": {"electrons_per_atom": 9.7, "centre_eV": -2.41, "lower_mark_eV": -4.3, "upper_mark_eV": -1.1}, "Au 5d": {"electrons_per_atom": 9.7, "centre_eV": -4.35, "lower_mark_eV": -6.4, "upper_mark_eV": -2.0}}, "states_at_the_fermi_level_per_eV_per_atom": 0.34, "mean_states_per_eV_per_atom_in_ranges_from_the_fermi_level": {"−1.5 to 0 eV": 1.01, "−0.3 to 0 eV": 0.4, "0 to 0.3 eV": 0.31, "0 to 1.5 eV": 0.27}, "shares_at_the_fermi_level_percent": {"Pt 5d": 34, "Au 5d": 14, "Cu 3d": 12, "the rest": 40}, "states_at_the_fermi_level_per_eV_per_atom_of_its_element": {"Pt 5d": 0.46, "Cu 3d": 0.16, "Au 5d": 0.096}}, "structure": {"cell": {"a": 2.856, "c": 7.566}, "sites": [["Pt", "1a", 0, 0, 0], ["Cu", "1b", 0.5, 0.5, 0.2164], ["Au", "1a", 0, 0, 0.4488], ["Au", "1b", 0.5, 0.5, 0.7312]], "relaxed_in": "r²SCAN", "starting_structure": "a calculated one from the Alexandria database"}, "ground_state": {"method": "r²SCAN", "program": "our DFT code", "energy_above_hull_meV_per_atom": 33, "magnetic_order": "none"}, "notes_on_the_results": {"notes": ["Within 1.5 eV of the Fermi level the density of states, per eV and atom and averaged over about 0.1 eV, is highest (1.54) at −0.90 eV. Within 1.5 eV of the Fermi level it is lowest (0.24) at +1.00 eV.", "The rest of the states lies in shells that aren't named, such as most elements' outer s, or in no orbital, as between the atoms. At the Fermi level it is so large that the named shells are a poor description. Most metals' empty p shells aren't projected on, so their neighbours' counts and shares take in part of that weight."]}, "run_times": {"this_property": ["Our DFT code, r²SCAN single point with density of states (4 atoms, 720 k-points, 4,761-point k-mesh for the density of states): 48 s on 4 vCPUs (AMD EPYC)."]}}